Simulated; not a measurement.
{"formula": "Ti6Fe5Ru", "space_group": "Immm", "property": "magnetic ground state among collinear orders", "method": {"name": "r²SCAN", "program": "dft", "known_error": "On metals of V to Ni other than oxides and halides in our tests, it told rightly whether a magnet has a net moment or is an antiferromagnet in 82 of 96, made strong magnets' net moments 14% too large on average, and gave moments to 13 of 22 that have no magnetic order. Its competing phases and elements may have used any of our builds. Put on one zero, their energies agreed within 0.13 meV per atom in nine of ten, but about one magnetic run in fifty ended in another state."}, "notes": ["r²SCAN puts the magnetic metals Cr, Fe and Co too low in energy beside many of their compounds, so one that has been made can seem unstable, most of all where that element is among its competing phases."], "values": {"magnetic_order": "none", "kind_of_order_is_decided_in_this_method": true, "net_moment_μB_per_formula_unit": 0.0}, "structure": {"cell": {"a": 4.19, "b": 5.926, "c": 12.565}, "sites": [["Ti", "4g", 0, 0.2448, 0], ["Ti", "8l", 0, 0.2525, 0.3312], ["Fe", "2b", 0, 0.5, 0.5], ["Fe", "4i", 0, 0, 0.1666], ["Fe", "4j", 0.5, 0, 0.3321], ["Ru", "2c", 0.5, 0.5, 0]], "relaxed_in": "r²SCAN", "starting_structure": "a calculated one from the Alexandria database"}, "ground_state": {"method": "r²SCAN", "program": "dft", "energy_above_hull_meV_per_atom": 11}, "notes_on_the_results": {"notes": ["No lower state came from starting with parallel or opposed spins."]}}